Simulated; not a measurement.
{"formula": "KCePdSe3", "space_group": "P2_1/m", "property": "band gap", "method": {"name": "HSE06, without phonons or spin–orbit coupling", "program": "dft", "known_error": "In our tests HSE06 closed several narrow gaps, of up to 0.3 eV, and an optical one of 0.75 eV. A zero can also be false where the real crystal has a lower symmetry."}, "notes": ["The calculation keeps the crystal's symmetry, so it could miss a gap that needs orbitals or charges to order, or atoms to pair.", "The remaining notes are on the crystal's structure and ground state.", "r²SCAN leaves the 4f electron of trivalent Ce at the Fermi level, which can make an insulator a metal. A partly filled 4f shell has several states in r²SCAN, and a calculation can end in one that is up to 0.1 eV per atom above the lowest."], "structure": {"cell": {"a": 8.736, "b": 4.23, "c": 9.443, "beta": 106.29}, "sites": [["K", "2e", 0.2025, 0.25, 0.2417], ["Ce", "2e", 0.6888, 0.25, 0.1584], ["Pd", "2e", 0.0904, 0.25, 0.5773], ["Se", "2e", 0.1068, 0.25, 0.8663], ["Se", "2e", 0.5406, 0.25, 0.84], ["Se", "2e", 0.786, 0.25, 0.4724]], "relaxed_in": "r²SCAN+rVV10", "starting_structure": "a calculated one from the Alexandria database"}, "values": {"band_gap_eV": 0.0}, "ground_state": {"method": "r²SCAN+rVV10", "program": "dft", "energy_above_hull_meV_per_atom": 100, "band_gap_eV": 0.0, "magnetic_order": "none"}, "run_times": {"this_property": ["HSE06 single point with band energies (12 atoms, 48 k-points, bands at 8 k-points): 6.7 min on 16 vCPUs (Intel Xeon).", "HSE06 single point (12 atoms, 48 k-points): 3.2 min on 16 vCPUs (Intel Xeon).", "Together these used 2.6 vCPU-hours."]}}